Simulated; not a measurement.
{"fragment": "CH2C(O)CHC(C)O", "formula": "C5H3O2", "face": "Mo(321)", "about": "Part of a network of reactions for the thermal atomic layer deposition of Mo on itself. The slab was cut from the crystal at rev-vdW-DF2's lattice (a = 3.149 Å), and is 8.2 Å thick, with its lowest 45% of atoms held. It has narrow (110) terraces, between close-packed steps. In rev-vdW-DF2's tests of this slab with Cl, CO and an adatom, a finer k-mesh than the energies' moved an energy of adsorption by up to 0.02 eV (0.9%), a wider cell (where the site was the same) by 0.010 eV (0.5%), and more held layers by 0.007 eV (0.4%), where the percentages are of those energies' mean size.", "method": "Plane-wave PAW DFT. rev-vdW-DF2 made the structures and vibrations, from starts that learned potentials proposed, and r²SCAN+rVV10, optB88-vdW and RPBE are single points on those structures. optB88-vdW is close kin to rev-vdW-DF2, so their agreement shows little, and RPBE has no dispersion, so it binds large fragments too weakly. A star marks what is adsorbed. Each fragment is alone in its cell on a clean face, where a film that grows is crowded and rough. Energies are electronic, with no zero-point energy unless they say so. The slab is Mo66, with its lowest 30 atoms held, in a cell of 1.11 nm² by 25 Å, with a dipole correction. Its k-mesh is 2×2 shifted for structures and 3×3 for energies, which are extrapolated from a Gaussian smearing of 0.2 eV. Each energy had a search for lower electronic states. rev-vdW-DF2's also tested for a magnet, and the other methods have spin only where it found one. Free molecules and solids were relaxed in rev-vdW-DF2 too, in cells and meshes of their own, and each method has one cutoff for them and the slab. Atoms count as bonded within 1.22 times the sum of their covalent radii plus 0.1 Å, and hollows of different stacking aren't told apart. Wavenumbers are with the slab held still, so by the reduced mass the stretch of a bond to one of its atoms is too low, by up to about half where that atom is much the lighter.", "search": "The learned potential PET-MAD relaxed 112 starts, which were made by docking it at random sites. It then tried 96 changes to the lowest. Another learned potential relaxed 144 more starts. DFT relaxed 5 of the proposed structures.", "known_errors": ["Against 9 binding energies of H, O and small molecules on Ru, Rh and Ir, derived from measurements, the mean absolute error was 0.33 eV (29% of the mean size) in rev-vdW-DF2, 0.49 (43%) in r²SCAN+rVV10, 0.33 (29%) in optB88-vdW and 0.29 (25%) in RPBE. In rev-vdW-DF2, all of them were too strong. RPBE's error is mostly that of NH₃ and two alkanes, which it binds too weakly or not at all. In rev-vdW-DF2, 7 differences between them of over 0.2 eV (0.61 on average) were 25% off, and 100% had the right sign. So rev-vdW-DF2 missed our pass mark (0.2 eV and 25%, with differences under 50% off and 85% right in sign). Trends between faces are barely tested. No measured case had a halogen, a precursor or a large ligand, or was on Mo or a compound.", "A random 75 early fragments were searched again, about three times as hard and from another seed. In rev-vdW-DF2 that found a state over 0.1 eV lower (3% of a mean formation energy) in 6 of them, by at most 0.8 eV. The larger ones among them had had about 50 to 65 starts on PET-MAD, where later ones have 112."], "first_starts_that_became_something_else_on_PET-MAD": {"CH2C(O)CHCCO*": 2, "CHC(O)CH2CCO*": 1, "CH2C(O)CHCC* + O*": 1}, "formation_energy_eV": {"reaction": "5 CH4(g) + 2 H2O(g) → CH2C(O)CHC(C)O* + 10.5 H2(g)", "rev-vdW-DF2": 2.6, "r²SCAN+rVV10": 3.05, "optB88-vdW": 2.6, "RPBE": 5.26, "range": "2.66 eV, 79% of their mean size (0.45 eV without RPBE)", "signs": "agree"}, "in_rev-vdW-DF2": {"bonded": "C to 3 Mo (×2); O to 1 Mo; C to 1 Mo (×3); O to 3 Mo", "bonds_to_the_slab_Å": {"C1–Mo(s)": [2.08, 2.09, 2.21], "C2–Mo(s)": [2.56, 2.63, 2.7], "O3–Mo(s)": [1.99], "C4–Mo(s)": [2.25], "C6–Mo(s)": [2.68], "C7–Mo(s)": [2.25], "O10–Mo(s)": [2.18, 2.19, 2.26]}, "own_bonds_Å": {"C1–C2": 1.43, "C2–O3": 1.37, "C2–C4": 1.46, "C4–C6": 1.44, "C6–C7": 1.44, "C6–O10": 1.39}, "bader_charge_e": -2.49, "bader_charges_e": {"C1": -0.81, "C2": 0.44, "O3": -1.06, "C4": -0.18, "C6": 0.39, "C7": -0.24, "O10": -1.16}, "work_function_eV": {"clean": 4.45, "with_it": 4.36}, "d_band_centre_of_the_bonded_atoms_when_clean_eV": -0.19, "largest_move_of_a_slab_atom_Å": 0.16, "wavenumbers_cm-1": "154 229 239 270 308 332 348 396 409 442 502 519 560 567 605 659 714 838 845 914 987 1067 1173 1218 1257 1358 1404 2973 3042 3062", "poses_and_their_eV_above_it_on_the_structures_mesh": [["C to 3 Mo (×2); O to 1 Mo; C to 1 Mo (×3); O to 3 Mo", 0.0], ["C to 4 Mo; C to 2 Mo; O to 2 Mo; C to 1 Mo (×2); O to 3 Mo", 0.14], ["C to 4 Mo; C to 1 Mo (×2); O to 2 Mo (×2); C to 2 Mo (×2)", 0.23], ["C to 4 Mo; C to 1 Mo (×4); O to 2 Mo (×2)", 0.23]], "structure_Å": "C1 0.00 0.00 0.34; C2 -0.94 -0.72 1.14; O3 -0.66 -1.98 1.61; C4 -2.18 -0.17 1.67; H5 -2.54 -0.62 2.61; C6 -2.80 1.07 1.28; C7 -4.06 1.54 1.79; H8 -4.40 1.01 2.70; H9 -4.18 2.63 1.83; O10 -2.10 1.94 0.45; Mo(s) -1.09 -0.62 -1.49; Mo(s) -0.18 1.87 -0.58; Mo(s) 1.83 -0.02 -0.66; Mo(s) -3.16 -1.30 -0.01; Mo(s) -1.06 -3.22 0.11; Mo(s) -5.13 0.55 0.07; Mo(s) -3.10 1.30 -1.47; Mo(s) -2.15 3.82 -0.67"}, "run_times": ["a search for a fragment's poses with the learned potential PET-MAD (76 atoms): 698 s on 16 vCPUs (Intel Xeon).", "relaxations with a learned potential, and not DFT (76 atoms): 14 s on one shared H100.", "rev-vdW-DF2 relaxation of a slab, 6 runs (66 to 76 atoms): 29 to 508 s each on 16 vCPUs (AMD EPYC, Intel Xeon).", "rev-vdW-DF2 single point on a slab, with a search for lower electronic states, 3 runs (66 to 76 atoms): 16 to 1,169 s each on 16 vCPUs (AMD EPYC, Intel Xeon).", "r²SCAN+rVV10 single point on a slab, with a search for lower electronic states, 2 runs (66 to 76 atoms): 117 to 354 s each on 16 vCPUs (AMD EPYC, Intel Xeon).", "optB88-vdW single point on a slab, with a search for lower electronic states, 2 runs (66 to 76 atoms): 36 to 54 s each on 16 vCPUs (AMD EPYC).", "RPBE single point on a slab, with a search for lower electronic states, 2 runs (66 to 76 atoms): 34 to 55 s each on 16 vCPUs (AMD EPYC).", "rev-vdW-DF2 force constants of an adsorbate by finite differences in the DFT code, 2 runs (76 atoms): 953 to 1,280 s each on 16 vCPUs (Intel Xeon)."]}